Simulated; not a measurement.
{"formula": "NiRu2Al3", "space_group": "Cmmm", "property": "electric field gradients and quadrupole couplings", "method": {"name": "r²SCAN", "program": "our DFT code", "known_error": "In our tests on 74 crystals, 83 quadrupole couplings of various elements lay typically 10% from the measured ones, and within 25% four times in five, though small ones can be far off."}, "notes": ["The gradients are for atoms at rest. Vzz is the tensor's principal value of largest size. A coupling is the size of eQVzz/h, for the isotope's tabulated quadrupole moment Q (Stone, IAEA, INDC(NDS)-0833, 2021). A site's number counts its element's sites in the structure's order.", "The gradient at Ni is less sure than the known error says. In our repeats of gradients over 0.3 × 10²¹ V/m² that passed our other checks, our DFT code's and VASP's sizes differed by over a quarter at 17 of 48 sites of Ni and 12 of 44 of Ir, against 4% of all others."], "caution": "Some of these results are doubtful; see the notes after them.", "structure": {"cell": {"a": 4.105, "b": 12.364, "c": 3.023}, "sites": [["Ni", "2a", 0, 0, 0], ["Ru", "4i", 0, 0.3393, 0], ["Al", "2c", 0.5, 0, 0.5], ["Al", "4j", 0, 0.1682, 0.5]], "relaxed_in": "r²SCAN", "starting_structure": "a calculated one from the Alexandria database"}, "values": {"sites": {"Ni": {"Vzz_1e21_V_per_m2": 1.78, "asymmetry": 0.57, "isotope": "61Ni", "quadrupole_coupling_size_MHz": 6.98, "highest_NQR_line_MHz": 3.67}, "Ru": {"Vzz_1e21_V_per_m2": -1.71, "asymmetry": 0.13, "isotope": "101Ru", "quadrupole_coupling_size_MHz": 19.0, "highest_NQR_line_MHz": 5.69}, "Al1": {"Vzz_1e21_V_per_m2": 2.21, "asymmetry": 0.56, "Vzz_axis": "along a", "isotope": "27Al", "quadrupole_coupling_size_MHz": 7.82, "highest_NQR_line_MHz": 2.23}, "Al2": {"Vzz_1e21_V_per_m2": 0.99, "asymmetry": 0.98, "isotope": "27Al", "quadrupole_coupling_size_MHz": 3.5, "highest_NQR_line_MHz": 0.929}}}, "ground_state": {"method": "r²SCAN", "program": "our DFT code", "energy_above_hull_meV_per_atom": 0, "magnetic_order": "none"}, "notes_on_the_results": {"notes": ["By Löwdin's projections, Al1's p orbital along the axis of Vzz holds 0.73 electrons, and the two across it 0.76 each on average; Al2's p orbital along the axis of Vzz holds 0.72 electrons, and the two across it 0.73 each on average. These counts move charge from anions to cations, so they compare only between sites with like neighbours, and to about 0.03 electron. In our tests an imbalance of under 0.2 electron followed the gradient poorly.", "At Ni and Ru, a coarser mesh of k-points may change the gradient by up to a quarter, or by 0.04 × 10²¹ V/m² where it is small.", "Where the asymmetry is near 1, Vzz's sign and axis say little."]}, "run_times": {"this_property": ["Our DFT code, r²SCAN single point with electric field gradients (6 atoms, 5,100 k-points): 14 s on 16 vCPUs (AMD EPYC).", "Our DFT code, r²SCAN single point with electric field gradients (6 atoms, 2,496 k-points): 24 s on 4 vCPUs (AMD EPYC).", "Our DFT code, r²SCAN single point (6 atoms, 1,056 k-points): 16 s on 4 vCPUs (AMD EPYC).", "Together these used 6.4 vCPU-minutes."]}}